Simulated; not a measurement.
{"formula": "Fr4NaBr5", "space_group": "I4", "property": "electric field gradients and quadrupole couplings", "method": {"name": "r²SCAN+rVV10", "program": "dft", "known_error": "In our tests on 74 crystals, 83 quadrupole couplings of various elements lay typically 10% from the measured ones, and within 25% four times in five, though small ones can be far off."}, "notes": ["The gradients are for atoms at rest. Vzz is the tensor's principal value of largest size. A coupling is the size of eQVzz/h, for the isotope's tabulated quadrupole moment Q (Stone, IAEA, INDC(NDS)-0833, 2021). A site's number counts its element's sites in the structure's order.", "We haven't compared a gradient at Fr with measurement, so the known error doesn't cover it.", "The values leave out spin–orbit coupling.", "The remaining notes are on the crystal's structure and ground state.", "Nearly all the compounds of Fr from which the hull is built are copies of like elements' compounds, so a missing competing phase is likelier than usual.", "The gap of a halide in r²SCAN+rVV10 is typically 25 to 35% too narrow, by our tests.", "With spin–orbit coupling a gap in r²SCAN+rVV10 is usually too narrow, so it needn't be nearer the real one than the gap without."], "caution": "Some of these results are doubtful; see the notes after them.", "values": {"sites": {"Fr": {"Vzz_1e21_V_per_m2": -9.59, "asymmetry": 0.86}, "Na": {"Vzz_1e21_V_per_m2": 0.29, "asymmetry": 0.0, "isotope": "23Na", "quadrupole_coupling_size_MHz": 0.727, "highest_NQR_line_MHz": 0.363}, "Br1": {"Vzz_1e21_V_per_m2": 3.11, "asymmetry": 0.0, "Vzz_axis": "along c (towards a neighbouring Na)", "isotope": "79Br", "quadrupole_coupling_size_MHz": 23.2, "highest_NQR_line_MHz": 11.6}, "Br2": {"Vzz_1e21_V_per_m2": 3.07, "asymmetry": 0.43, "Vzz_axis": "at right angles to c (towards a neighbouring Na)", "isotope": "79Br", "quadrupole_coupling_size_MHz": 22.9, "highest_NQR_line_MHz": 11.8}}}, "structure": {"cell": {"a": 11.104, "c": 7.248}, "sites": [["Fr", "8c", 0.085, 0.3044, 0], ["Na", "2a", 0, 0, 0.4596], ["Br", "2a", 0, 0, 0.0581], ["Br", "8c", 0.0928, 0.2586, 0.502]], "relaxed_in": "r²SCAN+rVV10", "starting_structure": "a guess, made by putting other elements into another crystal's structure, with its cell estimated from like compounds, by learned potentials and a fit to DFT's volumes"}, "ground_state": {"method": "r²SCAN+rVV10", "program": "dft", "energy_above_hull_meV_per_atom": 84, "magnetic_order": "none"}, "notes_on_the_results": {"notes": ["By Löwdin's projections, Br1's p orbital along the axis of Vzz holds 1.93 electrons, and the two across it 1.93 each on average; Br2's p orbital along the axis of Vzz holds 1.92 electrons, and the two across it 1.93 each on average. These counts move charge from anions to cations, so they compare only between sites with like neighbours, and to about 0.03 electron. In our tests an imbalance of under 0.2 electron followed the gradient poorly.", "Where the asymmetry is near 1, Vzz's sign and axis say little."]}, "run_times": {"this_property": ["r²SCAN+rVV10 single point with electric field gradients (10 atoms, 96 k-points): 35 s on 4 vCPUs (AMD EPYC).", "r²SCAN+rVV10 single point (10 atoms, 96 k-points): 39 s on 4 vCPUs (AMD EPYC).", "Together these used 4.9 vCPU-minutes."]}}